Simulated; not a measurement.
{"formula": "TbZn3As3", "space_group": "P6_3/mmc", "property": "effective masses", "method": {"name": "r²SCAN without spin–orbit coupling or phonons, as the bare bands' conductivity masses, averaged over each edge's carriers at 300 K", "program": "Our DFT code and BoltzTraP2 26.3.1"}, "notes": ["A carrier's mass is the harmonic mean over directions.", "The distance to the next band is the least at one k-point, among the states within 0.1 eV of the edge.", "Real 4f levels, which are left out, can lie within the gap, and then take the place of a band edge.", "Spin–orbit coupling splits a degenerate valence top, and can make the holes' density-of-states mass lighter.", "The remaining notes are on the crystal's structure and ground state.", "Tb is calculated as trivalent, with its 4f electrons held in the core, so their moment and levels are left out. Its PAW file is pslibrary's, regenerated with an added f projector that was set by agreement with VASP."], "caution": "Some of these results are doubtful; see the notes after them.", "structure": {"cell": {"a": 4.113, "c": 20.399}, "sites": [["Tb", "2a", 0, 0, 0], ["Zn", "2c", "1/3", "2/3", 0.25], ["Zn", "4f", "1/3", "2/3", 0.6282], ["As", "2d", "1/3", "2/3", 0.75], ["As", "4f", "1/3", "2/3", 0.0842]], "relaxed_in": "r²SCAN", "starting_structure": "a calculated one, made by putting other elements into a structure from the Materials Project or the Crystallography Open Database and relaxing it with the learned potential PET-OMat"}, "values": {"electron_mass_mₑ": 0.48, "electron_masses_by_direction_mₑ": {"in the ab plane": 0.35, "along c": 1.9}, "electron_density_of_states_mass_mₑ": 1.8, "effective_density_of_conduction_states_at_300_K_per_cm3": 6.1e+19, "conduction_bottom_at": "M", "distance_to_the_next_conduction_band_eV": 0.0, "hole_mass_mₑ": 0.38, "hole_masses_by_direction_mₑ": {"in the ab plane": 0.31, "along c": 0.7}, "hole_density_of_states_mass_mₑ": 0.64, "effective_density_of_valence_states_at_300_K_per_cm3": 1.3e+19, "valence_top_at": "Γ", "distance_to_the_next_valence_band_eV": 0.0}, "ground_state": {"method": "r²SCAN", "program": "our DFT code", "energy_above_hull_meV_per_atom": 0, "magnetic_order_without_4f_moments": "none"}, "notes_on_the_results": {"notes": ["Two bands meet at the valence top, to within 5 meV.", "The gap of these bands, 0.36 eV, is well under HSE06's, 0.63, so their edges may be other states than the real ones, or have other shapes.", "The remaining notes are on the crystal's structure and ground state.", "In r²SCAN, a gap as narrow as this crystal's is often half the real one, or less."], "on_the_method": {"known_error": "These bands' gap is far from HSE06's, which our tests don't cover, and a light band's mass can then be off by a factor of two or more."}}, "run_times": {"this_property": ["Our DFT code, r²SCAN single point with band energies (14 atoms, 128 k-points, bands at 28 k-points): 22 s on 4 vCPUs (Intel Xeon).", "Our DFT code, r²SCAN single point with band energies, 5 runs (14 atoms, 128 k-points): from 14 s (bands at 113 k-points) to 41 s (bands at 320 k-points) on 16 vCPUs (Intel Xeon), summing to 2.3 min.", "BoltzTraP2, band interpolation and Boltzmann transport (14 atoms, 7 bands, 522 irreducible k-points): 17 s on 4 vCPUs (Intel Xeon).", "Together these used 39 vCPU-minutes."]}}